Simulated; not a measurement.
{"formula": "CaPdP2O7", "space_group": "Imma", "property": "point defect", "of": {"defect": "Li on Ca's site"}, "method": {"name": "HSE06 supercell at one k-point, with the atoms held where r²SCAN left them after a search in PBEsol, and corrected for its size", "program": "VASP 6.6.1, with our DFT code for the band gap and the permittivities, and pydefect 0.10.1 for the correction"}, "notes": ["Charges from +1 to −1 were calculated, in a supercell of 110 atoms whose images lie 11.5 Å apart. There, at one mean-value k-point, away from Γ, VASP relaxed nine defect structures with PBEsol, and then, with r²SCAN, the best at each charge that the defect held. A relaxation stops, often at its first step in the second functional, once it is predicted to gain under 4 meV more in the first or 8 meV in the second, and that gain is counted. One that runs out of steps may have up to 50 meV left. The size correction (after Kumagai and Oba) uses a static permittivity of 6.6 to 15.7 by axis.", "This method can miss carriers that trap themselves on low-spin Co in its oxides, so it may miss one on Pd here, and a shallow level may in truth be deep.", "Only the nearest neighbours are listed, so longer bonds may be left out.", "A shallow level's depth isn't the hybrid's own, since the model takes its mass and permittivity from the study in r²SCAN."], "caution": "Some of these results are doubtful; see the notes after them.", "values": {"host_band_gap_eV": 2.37, "stable_charges": [0, -1], "transition_levels": [{"charges": "0/-1", "above_valence_band_eV": 0.14, "below_conduction_band_eV": 2.23, "kind": "shallow acceptor"}]}, "structure": {"cell": {"a": 5.873, "b": 12.963, "c": 7.26}, "sites": [["Ca", "4a", 0, 0, 0], ["Pd", "4c", 0.25, 0.25, 0.25], ["P", "8h", 0, 0.1398, 0.5616], ["O", "4e", 0, 0.25, 0.6632], ["O", "8h", 0, 0.0574, 0.7031], ["O", "16j", 0.2192, 0.1374, 0.4434]], "relaxed_in": "r²SCAN", "starting_structure": "a calculated one from the Materials Cloud three-dimensional crystals database, as copied in the data set Massive Atomic Diversity"}, "ground_state": {"method": "r²SCAN", "program": "our DFT code", "energy_above_hull_meV_per_atom": 0, "magnetic_order": "none"}, "notes_on_the_results": {"notes": ["VASP then ran HSE06 on two of the defect's structures and on the perfect cell, with the atoms held. Those are the states that were stable in r²SCAN or might become so, and the hybrid hasn't tested any other charge. The valence-band top is the perfect cell's highest level, moved by r²SCAN's step from its k-point to the true top, and the gap of 2.4 eV is HSE06's by our DFT code.", "As the Fermi level rises through the gap, the defect's charge goes from 0 to −1. (0/−1) is shallow: no deeper state of its hole was found, and a hydrogen-like model with a calculated band mass of 0.87 free-electron masses binds it by roughly 0.14 eV. No positive state was found to be stable in the gap.", "Counting from the valence-band top, the study from r²SCAN's energies, in the same gap, has (0/−1) shallow, about 0.14 eV from the valence-band top by a hydrogen-like model.", "At a charge of −1, it has 4 O at 2.08 to 2.51 Å, where Ca had 6 O at 2.28 to 2.46 Å (of which 2 O are now 2.88 Å away), and lies 0.5 Å off the site.", "In HSE06 some of the charge is in a band at a charge of 0, so that state is left out.", "These further numbers aren't settled. A state at a charge of 0 isn't counted, since some of the charge is in a band. If it is counted, then by HSE06's own states, at 0 and −1, (0/−1) lies 0.34 eV above the valence-band top. The energy of so spread a hole depends on the cell. At its one k-point, the perfect crystal's highest filled level lies 0.01 eV below the valence-band top, and the hole gains up to 0.09 eV by exchange with itself.", "The remaining notes are on the crystal's structure and ground state.", "In our tests on compounds of Rh, Ir, Pd, Pt or Au with oxygen or a halogen, so narrow a gap in r²SCAN was typically 45 to 65% narrower than HSE06's, which may itself be too wide."], "on_the_method": {"known_error": "Only two deep acceptors' levels were checked, which were 0.06 and 0.13 eV deeper than measured."}}, "run_times": {"this_property": ["Our DFT code, r²SCAN single point (22 atoms, 32 k-points): 9 s on 4 vCPUs (AMD EPYC).", "Our DFT code, HSE06 single point with band energies (22 atoms, 75 k-points, bands at 2 k-points): 2.6 min on 16 vCPUs (AMD EPYC).", "Our DFT code, r²SCAN single point with band energies (22 atoms, 75 k-points, bands at 4 k-points): 14 s on 4 vCPUs (AMD EPYC).", "Our DFT code, r²SCAN DFPT Γ-point phonons, permittivity and Born charges with their ground state (22 atoms, 135 k-points, further k-points of its own for the field's response): 3.1 min on 16 vCPUs (AMD EPYC).", "pydefect, finite-size charge corrections, 8 runs: 2 to 3 s each on 4 vCPUs, summing to 22 s.", "Its runs, timed or not, include those on the perfect crystal, and the semilocal search for the defect's structures."]}}